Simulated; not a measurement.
{"formula": "CoS", "space_group": "P6_3/mmc", "property": "phonon-limited electrical resistivity", "method": {"name": "An attempt at harmonic phonons and their coupling to each spin's electrons by linear response in PBEsol, without spin–orbit coupling", "program": "dft", "known_error": "It leaves out magnons and disorder of the spins, and in our tests it gave 0.24 to 0.79 times the measured resistivities of seven magnets that are ordered at 300 K, and Fe's current a polarisation of 21%, against 77% measured in a film (arXiv:2412.20531)."}, "notes": ["It's in PBEsol since we don't run r²SCAN's linear response on magnets.", "The remaining notes are on the crystal's structure and ground state.", "A real form can lie above another if it is made at high pressure or temperature. DFT can also misrank two forms, as r²SCAN puts rutile above anatase, and hcp Co above bcc.", "A non-collinear magnetic order, of which none was calculated, may be lower.", "Without a U, r²SCAN can turn an insulating sulfide or selenide with moments into a metal, as r²SCAN did GaV₄S₈ in our tests, though most such metals had no gap in HSE06 either.", "r²SCAN can give a metal moments that are too large, or that the real one lacks, and can choose the wrong order."], "caution": "The crystal's structure or ground state is in some doubt; see the notes after the results.", "structure": {"cell": {"a": 3.419, "c": 5.168}, "sites": [["Co", "2a", 0, 0, 0], ["S", "2c", "1/3", "2/3", 0.25]], "relaxed_in": "r²SCAN", "starting_structure": "a calculated one from the Materials Project"}, "values": {"resistivity_300K_microohm_cm": null}, "ground_state": {"method": "r²SCAN", "program": "dft", "energy_above_hull_meV_per_atom": 139, "magnetic_order": "antiferromagnetic"}, "notes_on_the_results": {"notes": ["No value is given. PBEsol loses its moments, so the response would be of another state than the ground state's. Either state may be the real one.", "The remaining notes are on the crystal's structure and ground state.", "The crystal lies 139 meV per atom above another structure of this formula, one from our own calculations in space group F-43m.", "In its magnetic order, a distortion strains the crystal by up to 0.2% and shifts atoms by up to 0.02 Å, which is averaged out in the structure that is given."]}, "run_times": {"this_property": ["PBEsol single point, 3 runs (8 atoms): from 4 s (90 k-points, spin-polarised) to 13 s (924 k-points) on 4 vCPUs (AMD EPYC), summing to 29 s.", "PBEsol relaxation (8 atoms, 360 k-points, spin-polarised, 7 steps): 5 s on 16 vCPUs (AMD EPYC).", "Together these used 3.3 vCPU-minutes."]}}